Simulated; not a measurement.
{"formula": "Gd3In5", "space_group": "Cmcm", "property": "electric field gradients and quadrupole couplings", "method": {"name": "r²SCAN", "program": "dft", "known_error": "In our tests on 74 crystals, none a known magnet or with a U, 83 quadrupole couplings lay typically 10% from the measured ones, but small ones can be far off, and in four salts with nearly degenerate d orbitals Fe's Mössbauer splittings were mostly 1.6 to 3 times too large."}, "notes": ["The gradients are for atoms at rest. Vzz is the tensor's principal value of largest size. A coupling is the size of eQVzz/h, for the isotope's tabulated quadrupole moment Q (Stone, IAEA, INDC(NDS)-0833, 2021). A site's number counts its element's sites in the structure's order.", "Spin–orbit coupling is left out, which can move the gradients at and beside Gd and In. In our tests it moved some heavy elements' by next to nothing, and Bi's in Bi₂Se₃ by over half.", "The gradient at Gd1 and Gd2 is less sure than the known error says: in our tests on three metals, Gd's was 0.4 to 1.6 times the measured one.", "The gradients are those of the magnetic state, whose order, uneven filling of the orbitals or slight distortion can give a site a gradient or an asymmetry that the structure's symmetry forbids. Where it makes a site's atoms differ, the largest is given. An NQR line leaves out the hyperfine field of that order, which would split it.", "The remaining notes are on the crystal's structure and ground state.", "r²SCAN can choose the wrong magnetic order in a metal."], "caution": "Some of these results are doubtful; see the notes after them.", "structure": {"cell": {"a": 9.986, "b": 8.128, "c": 10.386}, "sites": [["Gd", "4c", 0, 0.1258, 0.25], ["Gd", "8e", 0.2952, 0, 0], ["In", "4c", 0, 0.5089, 0.25], ["In", "8f", 0, 0.192, 0.5479], ["In", "8g", 0.2135, 0.7894, 0.25]], "relaxed_in": "r²SCAN", "starting_structure": "a calculated one from the Open Quantum Materials Database"}, "values": {"sites": {"Gd1": {"Vzz_1e21_V_per_m2": -1.08, "asymmetry": 0.61, "isotope": "155Gd", "quadrupole_coupling_size_MHz": 33.1, "highest_NQR_line_MHz": 17.6}, "Gd2": {"Vzz_1e21_V_per_m2": 4.14, "asymmetry": 0.98, "isotope": "155Gd", "quadrupole_coupling_size_MHz": 127, "highest_NQR_line_MHz": 73.1}, "In1": {"Vzz_1e21_V_per_m2": -8.14, "asymmetry": 0.3, "Vzz_axis": "along c", "isotope": "115In", "quadrupole_coupling_size_MHz": 152, "highest_NQR_line_MHz": 25.1}, "In2": {"Vzz_1e21_V_per_m2": 6.56, "asymmetry": 0.14, "Vzz_axis": "towards a neighbouring In", "isotope": "115In", "quadrupole_coupling_size_MHz": 122, "highest_NQR_line_MHz": 20.4}, "In3": {"Vzz_1e21_V_per_m2": 9.57, "asymmetry": 0.11, "Vzz_axis": "towards a neighbouring In", "isotope": "115In", "quadrupole_coupling_size_MHz": 179, "highest_NQR_line_MHz": 29.7}}}, "ground_state": {"method": "r²SCAN", "program": "dft", "energy_above_hull_meV_per_atom": 0, "magnetic_order": "antiferromagnetic"}, "notes_on_the_results": {"notes": ["By Löwdin's projections, In1's p orbital along the axis of Vzz holds 0.76 electrons, and the two across it 0.64 each on average; In2's p orbital along the axis of Vzz holds 0.66 electrons, and the two across it 0.78 each on average; In3's p orbital along the axis of Vzz holds 0.63 electrons, and the two across it 0.78 each on average. These counts move charge from anions to cations, so they compare only between sites with like neighbours, and to about 0.03 electron. In our tests an imbalance of under 0.2 electron followed the gradient poorly.", "At Gd1 and Gd2, a coarser mesh of k-points may change the gradient by up to a quarter, or by 0.04 × 10²¹ V/m² where it is small.", "Where the asymmetry is near 1, Vzz's sign and axis say little."]}, "run_times": {"this_property": ["r²SCAN single point with electric field gradients, 2 runs (32 atoms, spin-polarised): 2.1 min (72 k-points) and 3.5 min (120 k-points) on 16 vCPUs (AMD EPYC).", "r²SCAN single point (32 atoms, 108 k-points, spin-polarised): 4.5 min on 16 vCPUs (AMD EPYC).", "Together these used 2.7 vCPU-hours."]}}